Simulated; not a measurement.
{"formula": "B2SO6", "space_group": "Ibam", "property": "refractive index and optical absorption", "method": {"name": "r²SCAN by independent particles, moved to HSE06's gap, without excitons, local fields, phonons or spin–orbit coupling", "program": "dft", "known_error": "In our tests on 54 crystals with direct gaps over 1.2 eV, it missed the refractive index measured below the gap by 3% on average, while Abbe numbers were about a quarter too high, and absorption near the edge was often only half the measured."}, "notes": ["The onsets share the error of HSE06's gap. In our tests on 19 crystals other than halides to which it gave over 6 eV, HSE06 missed the measured gap, mostly an edge of absorption, by 0.65 eV on average, and was usually too narrow.", "The remaining notes are on the crystal's structure and ground state.", "The gap in r²SCAN is typically 20 to 30% too narrow, by our tests."], "values": {"refractive_index_at_long_wavelengths": 1.64, "electronic_permittivity": 2.7, "refractive_index_at_589_nm": 1.65, "refractive_index_at_589_nm_by_polarisation": {"along a": 1.65, "along b": 1.66, "along c": 1.65}, "birefringence_at_long_wavelengths": 0.017, "birefringence_at_589_nm": 0.017, "abbe_number": 91, "onset_of_direct_absorption_at_1_per_μm_eV": 9.33, "onset_above_band_gap_eV": 0.56, "onset_of_direct_absorption_at_10_per_μm_eV": 9.55, "direct_absorption_at_589_nm_per_μm": 0, "efficiency_of_an_ideal_solar_cell_0.5_μm_thick_by_direct_absorption_percent": 0.0}, "structure": {"cell": {"a": 4.415, "b": 9.622, "c": 8.169}, "sites": [["B", "8j", 0.1111, 0.1844, 0], ["S", "4a", 0, 0, 0.25], ["O", "8j", 0.1998, 0.7979, 0], ["O", "16k", 0.2054, 0.0861, 0.1488]], "relaxed_in": "r²SCAN", "starting_structure": "a calculated one from the Alexandria database"}, "ground_state": {"method": "r²SCAN", "program": "dft", "energy_above_hull_meV_per_atom": 34, "magnetic_order": "none"}, "notes_on_the_results": {"notes": ["Every transition is moved up by 1.36 eV, which makes the least direct gap 8.77 eV, as in HSE06. That is also its band gap.", "The transition across r²SCAN's least direct gap, at Γ, is forbidden or nearly so: its Kane energy 2|p|²/m is under 0.01 eV. The first transition at that point whose mean Kane energy is 1 eV or more lies 0.47 eV higher.", "Direct absorption that is under 1 per μm, but can still matter in a thick piece, begins at the least direct gap of 8.77 eV.", "Some polarisation reaches 1 per μm at 9.24 eV, and at 9.50 eV all of them do, a spread of 0.26 eV. By axis, it is first reached at 9.50 eV along a, 9.49 eV along b and 9.24 eV along c.", "Up to 16 eV, the mean ε₂, smoothed, has peaks of 3.6 at 11.0 eV, 3.3 at 13.0 eV and 3.2 at 14.0 eV."]}, "run_times": {"this_property": ["HSE06 single point with band energies (18 atoms, 45 k-points, bands at 7 k-points): 18 s on 16 vCPUs (AMD EPYC).", "r²SCAN single point with independent-particle optics, 2 runs (18 atoms, 135 k-points): 17 s (1 k-point for the optics, 34 empty bands) and 2.5 min (49 empty bands) on 4 vCPUs (AMD EPYC).", "Together these used 16 vCPU-minutes."]}}